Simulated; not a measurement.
{"formula": "MgZrN2", "space_group": "R-3m", "property": "band gap under pressure", "method": {"name": "r²SCAN, from cells of slightly less and more volume with the shape and atoms relaxed, at 0 K", "program": "dft", "known_error": "In our tests of r²SCAN on nine mostly stiff crystals without moments, the gap's dE/d ln V was on average 1.0 eV from the measured one and its dE/dP 7 meV per GPa, though a soft crystal's error per GPa can be many times that."}, "notes": ["The remaining notes are on the crystal's structure and ground state.", "The gap in r²SCAN is typically 20 to 30% too narrow, by our tests."], "caution": "Some of these results are doubtful; see the notes after them.", "values": {"gap_slope_with_pressure_meV_per_GPa": -7.8, "gap_slope_with_log_volume_eV": 1.47, "least_direct_gap_slope_with_log_volume_eV": 0.97, "hydrostatic_bulk_modulus_GPa": 188}, "structure": {"cell": {"a": 3.214, "c": 15.383}, "sites": [["Mg", "3a", 0, 0, 0], ["Zr", "3b", 0, 0, 0.5], ["N", "6c", 0, 0, 0.2461]], "relaxed_in": "r²SCAN", "starting_structure": "a calculated one from the Alexandria database"}, "ground_state": {"method": "r²SCAN", "program": "dft", "energy_above_hull_meV_per_atom": 11, "band_gap_eV": 1.45, "magnetic_order": "none"}, "notes_on_the_results": {"notes": ["With 2% less and more volume (steps of 0.02 in ln V), and the shape and atoms relaxed, the pressure changes by +3.92 and −3.61 GPa, which is a bulk modulus of 188 GPa. Each 1% of volume changes a by 0.30% and c by 0.41%.", "The r²SCAN gap changes by −30 meV when squeezed and by +28 meV when stretched, so dE/d ln V is 1.47 eV and dE/dP is −7.8 meV per GPa.", "The least direct gap changes by −21 meV when squeezed and by +17 meV when stretched, so its dE/d ln V is 0.97 eV and its dE/dP is −5.1 meV per GPa.", "A slope of under 1 eV in the volume is within the method's error, so even its sign is unsure.", "The remaining notes are on the crystal's structure and ground state.", "The crystal lies 11 meV per atom above another structure of this formula, one from the Materials Project in space group I4_1/amd."]}, "run_times": {"this_property": ["r²SCAN relaxation in a fixed cell, 5 runs (4 atoms, 864 k-points): from 7 s (2 steps) to 10 s (3 steps) on 4 vCPUs (AMD EPYC), summing to 42 s.", "r²SCAN single point with band energies, 3 runs (4 atoms, 196 k-points): from 6 s (bands at 68 k-points) to 6 s (bands at 48 k-points) on 4 vCPUs (AMD EPYC), summing to 18 s.", "Together these used 4.0 vCPU-minutes."]}}